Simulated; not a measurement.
{"formula": "Y2ZnTiO6", "space_group": "R3", "property": "phonon spectrum", "method": {"name": "harmonic phonons by finite displacements in r²SCAN", "program": "The DFT code for the forces and phonopy 4.13 for the interpolation, with our own scripts for the force constants and sums", "known_error": "In our tests of r²SCAN on insulators without moments, the highest optical frequency at Γ, without any longitudinal shift, was typically 1.3% from the measured one (91 crystals) and the entropy at 298 K 1.2% (62), with nine in ten within about 6 and 4%, but one soft polar mode was 30% too low."}, "notes": ["The force constants are from frozen waves at 4 distinct wavevectors, on a superlattice that is at least 10 Å across.", "The LO–TO splitting is from Born charges and ε∞ found by perturbation theory with r²SCAN.", "The optical frequencies at Γ are without the shift of the longitudinal modes.", "The sums over the modes are given whether or not the crystal survives to each temperature, and leave out anharmonicity and thermal expansion.", "An instability between the calculated wavevectors could be missed, as could a weak one to a uniform strain.", "The Debye temperature is that of a Debye spectrum with the same mean frequency, and can lie far from the usual one, which rests on the sound waves.", "The dispersion's lines are in the reciprocal axes of the conventional cell, and run from Γ up to the wave that doubles the primitive cell. A point with * is interpolated, which is least sure for the lowest branches, and can make a real mode imaginary. At ζ = 0 the longitudinal modes have their shift for that direction.", "Wavevectors q are in the reciprocal axes of the conventional cell.", "The remaining notes are on the crystal's structure and ground state.", "In a wide-gap oxide of Ti, V, Nb, Ta, Mo or W, the gap in r²SCAN is typically 0 to 15% below the measured edge of absorption, by our tests."], "values": {"has_imaginary_modes": false, "highest_frequency_cm-1": 709, "optical_frequencies_at_gamma_cm-1": [142, 173, 177, 177, 199, 199, 221, 243, 243, 267, 267, 325, 325, 350, 369, 369, 369, 408, 457, 457, 486, 486, 509, 548, 552, 552, 691], "highest_longitudinal_frequency_at_gamma_cm-1": 708, "frequencies_at_zone_boundary_cm-1": {"q = (1/2, 0, 1/2)": [81, 96, 98, 107, 133, 141, 181, 184, 203, 222, 251, 265, 273, 292, 315, 345, 357, 372, 385, 396, 425, 435, 462, 463, 505, 519, 580, 589, 679, 694], "q = (0, 1/2, 1)": [84, 100, 105, 122, 132, 144, 169, 170, 178, 232, 248, 266, 283, 296, 335, 348, 350, 356, 398, 409, 426, 460, 475, 478, 512, 516, 565, 590, 649, 687], "q = (0, 0, 3/2)": [102, 102, 105, 113, 113, 133, 173, 211, 211, 251, 251, 259, 292, 292, 338, 338, 352, 376, 382, 382, 435, 435, 497, 497, 504, 539, 539, 554, 641, 709]}, "dispersion_cm-1": {"(ζ, 0, 0)": {"ζ = 0": [0, 0, 0, 142, 173, 177, 179, 199, 199, 221, 243, 259, 267, 279, 325, 342, 350, 369, 369, 408, 432, 457, 472, 486, 509, 543, 548, 552, 691, 705], "ζ = 3/4*": [74, 87, 113, 124, 139, 152, 169, 184, 200, 237, 249, 263, 278, 302, 330, 339, 351, 358, 388, 414, 435, 443, 473, 474, 508, 521, 564, 578, 653, 698], "ζ = 3/2": [84, 100, 105, 122, 132, 144, 169, 170, 178, 232, 248, 266, 283, 296, 335, 348, 350, 356, 398, 409, 426, 460, 475, 478, 512, 516, 565, 590, 649, 687]}, "(ζ, ζ, 0)": {"ζ = 0": [0, 0, 0, 142, 173, 177, 179, 199, 199, 221, 243, 259, 267, 279, 325, 342, 350, 369, 369, 408, 432, 457, 472, 486, 509, 543, 548, 552, 691, 705], "ζ = 1/3*": [88, 93, 107, 118, 126, 140, 155, 181, 194, 232, 250, 271, 276, 296, 335, 340, 352, 372, 393, 413, 432, 434, 445, 462, 507, 519, 578, 607, 657, 689], "ζ = 1/2": [84, 100, 105, 122, 132, 144, 169, 170, 178, 232, 248, 266, 283, 296, 335, 348, 350, 356, 398, 409, 426, 460, 475, 478, 512, 516, 565, 590, 649, 687]}, "(0, 0, ζ)": {"ζ = 0": [0, 0, 0, 149, 174, 177, 177, 199, 199, 243, 243, 267, 267, 294, 325, 325, 369, 369, 369, 383, 457, 457, 473, 486, 486, 548, 552, 552, 641, 708], "ζ = 3/4*": [57, 59, 97, 137, 145, 157, 167, 201, 212, 248, 248, 273, 277, 282, 325, 343, 359, 361, 382, 386, 437, 453, 490, 492, 493, 543, 551, 551, 641, 709], "ζ = 3/2": [102, 102, 105, 113, 113, 133, 173, 211, 211, 251, 251, 259, 292, 292, 338, 338, 352, 376, 382, 382, 435, 435, 497, 497, 504, 539, 539, 554, 641, 709]}}, "density_of_states": {"bin_width_cm-1": 40, "percent_of_modes": [0, 2, 9, 9, 9, 4, 9, 4, 10, 7, 7, 8, 6, 2, 6, 0, 3, 4]}, "mean_frequency_cm-1": 336, "mean_frequency_by_element_cm-1": {"Y": 181, "Zn": 170, "Ti": 327, "O": 417}, "debye_temperature_of_the_mean_frequency_K": 644, "widest_gap_cm-1": 33, "branch_groups": [{"branches": 9, "range_cm-1": [0, 212], "kinetic_energy_percent": {"Y": 49, "Zn": 29, "O": 14}}, {"branches": 5, "range_cm-1": [219, 303], "kinetic_energy_percent": {"O": 58, "Y": 21, "Ti": 16}}, {"branches": 14, "range_cm-1": [315, 608], "kinetic_energy_percent": {"O": 86}}, {"branches": 2, "range_cm-1": [641, 709], "kinetic_energy_percent": {"O": 88}}], "zero_point_energy_meV_per_atom": 62.4, "vibrational_free_energy_meV_per_atom": {"50 K": 62, "100 K": 61, "200 K": 52, "298 K": 35, "600 K": -54, "1000 K": -227}, "vibrational_entropy_J_per_K_mol_atoms": {"50 K": 1.2, "100 K": 4.7, "200 K": 12.9, "298 K": 20.0, "600 K": 35.2, "1000 K": 47.4}, "isochoric_heat_capacity_J_per_K_mol_atoms": {"50 K": 2.8, "100 K": 7.9, "200 K": 15.7, "298 K": 19.6, "600 K": 23.4, "1000 K": 24.3}, "isochoric_specific_heat_at_298_K_J_per_g_K": 0.507, "mean_on_site_force_constant_N_per_m": {"Y": 226, "Zn": 137, "Ti": 366, "O": 184}, "rms_displacement_along_one_axis_at_298_K_Å": {"Y": 0.074, "Zn": 0.082, "Ti": 0.067, "O": 0.082}, "rms_displacement_along_one_axis_at_0_K_Å": {"Y": 0.037, "Zn": 0.042, "Ti": 0.038, "O": 0.056}, "rms_displacement_by_axis_at_298_K_Å": {"Y": {"c": 0.08, "perpendicular to c": 0.071}, "Zn": {"c": 0.092, "perpendicular to c": 0.077}, "Ti": {"c": 0.07, "perpendicular to c": 0.066}, "O": {"c": 0.088, "perpendicular to c": 0.079}}}, "structure": {"cell": {"a": 5.457, "c": 13.905}, "sites": [["Y", "3a", 0, 0, 0], ["Y", "3a", 0, 0, 0.5003], ["Zn", "3a", 0, 0, 0.2301], ["Ti", "3a", 0, 0, 0.7218], ["O", "9b", 0.0012, 0.3974, 0.4528], ["O", "9b", 0.0718, 0.7078, 0.2906]], "relaxed_in": "r²SCAN", "starting_structure": "a calculated one from the Alexandria database"}, "ground_state": {"method": "r²SCAN", "program": "dft", "energy_above_hull_meV_per_atom": 67, "magnetic_order": "none"}, "notes_on_the_results": {"notes": ["The zone's boundary is listed only where a wave doubles the cell. The softest mode there has 51% of its kinetic energy on Y, 28% on O and 12% on Zn. O moves furthest."]}, "run_times": {"this_property": ["r²SCAN single point, 93 runs: from 12 s (10 atoms, 128 k-points) to 69 s (20 atoms, 64 k-points) on 4 vCPUs, summing to 57 min.", "r²SCAN DFPT permittivity and Born charges with their ground state (10 atoms, 98 k-points, further k-points of its own for the field's response): 10 s on 16 vCPUs (Intel Xeon).", "phonopy, phonon spectrum and thermal properties from given force constants (10 atoms): 5 s on 4 vCPUs (AMD EPYC).", "phonopy, phonon density of states from given force constants (10 atoms): 4 s on 4 vCPUs (AMD EPYC).", "phonopy, phonon dispersion from given force constants (10 atoms): 2 s on 4 vCPUs (AMD EPYC).", "Together these used 3.9 vCPU-hours."]}}